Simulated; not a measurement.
{"formula": "MgMnP", "space_group": "P4/nmm", "property": "magnetocrystalline anisotropy and orbital moments", "method": {"name": "r²SCAN with spin–orbit coupling, in the projected form, by second variation, summed by tetrahedra", "program": "dft", "known_error": "On 20 ferromagnetic metals in our tests, given their measured structures and orders, it had the measured easy direction for 16 and the anisotropy constant within a factor of two for 10, but another order can reverse its sign. r²SCAN has no unique form for spins that can tilt. On 60 random magnets with small cells, in the DFT code but with smearing, older PAW data and coarser k-meshes, the spin–orbit part in its multicollinear form, which we trust less, differed from the projected form's by a median of 21%, and had the other sign for 6. In the projected form, second variation came within 10% of self-consistent runs for 56 of the 58 of those that had both."}, "notes": ["In the calculated order, spins are opposed in half of the Mn–Mn pairs at 2.71 Å and in half at 3.84 Å. The real crystal's pattern can be another.", "The anisotropy is for 0 K, and includes the dipolar energy. We haven't tested the orbital moments against measurements.", "The remaining notes are on the crystal's structure and ground state.", "A non-collinear magnetic order, of which none was calculated, may be lower.", "r²SCAN can give a metal moments that are too large, or that the real one lacks, and can choose the wrong order.", "r²SCAN's large moments on Mn made several metals' volumes over 5% too large in our tests."], "caution": "The crystal's structure or ground state is in some doubt; see the notes after the results.", "values": {"anisotropy_constant_MJ_per_m3": 0.2, "anisotropy_energy_meV_per_magnetic_atom": 0.059, "easy_axis": "[0 −0.22 1]", "hard_axis": "[0 1 0.08]", "direction_is_clear_of_the_k_point_error": true, "orbital_moments_μB": {"spins along [0 −0.22 1]": {"Mn": 0.018}, "spins along a": {"Mn": 0.014}}}, "structure": {"origin_choice": 2, "cell": {"a": 3.839, "c": 6.283}, "sites": [["Mg", "2c", 0.25, 0.25, 0.3401], ["Mn", "2a", 0.75, 0.25, 0], ["P", "2c", 0.25, 0.25, 0.754]], "relaxed_in": "r²SCAN", "starting_structure": "a calculated one from the Alexandria database"}, "ground_state": {"method": "r²SCAN", "program": "dft", "energy_above_hull_meV_per_atom": 67, "magnetic_order": "antiferromagnetic"}, "notes_on_the_results": {"notes": ["Spin–orbit coupling is added to the collinear state by second variation. In r²SCAN the spin moments within atomic spheres are Mn ±3.16 μB.", "The easiest direction is [0 −0.22 1]. Spins along a cost 0.059 meV per magnetic atom more, and along [0 1 0.08], the hardest, 0.103. The barrier between the first two is K = 0.203 MJ/m³, to within about 0.005 from the k-points and how they are summed. The order has less symmetry than the crystal, and this is for the domain whose spins are reversed by the shortest step along b and kept by that along a.", "In meV per magnetic atom, the energy along a less that along [0 −0.22 1] is made of +0.080 from spin–orbit coupling in second variation with smearing, +0.003 from removing the smearing and −0.024 from the dipolar fields between the atoms (without a sample's shape). Half the change in each element's spin–orbit energy is Mg +0.001, Mn +0.082, P −0.004. That splits what two elements cause together equally between them, and would add up to the first part if second order were exact.", "Orbital moments are means over a site's atoms, projected on orthogonalised (Löwdin) atomic orbitals, in second variation, and positive where parallel to the atom's spin.", "The dipolar part is summed over the spin density of the run without spin–orbit coupling. It leaves out each atom's field on itself, taking an atom to be all the points that lie nearest to it. With touching spheres as the atoms, it would be −0.022 meV per magnetic atom, in place of −0.024.", "In its projected form, r²SCAN sees the spin density only along the direction that is being tested, so a tilt of the spins away from that direction has no exchange field.", "The finest k-mesh has 2,000 points. The directions' energies are summed on it by tetrahedra, which have no smearing but converge more slowly with the k-mesh. The density, the spin and orbital moments and the elements' shares have a Gaussian smearing of 0.1 eV. The PAW data and the cutoff, of 528 eV, are the defaults of the DFT code.", "The remaining notes are on the crystal's structure and ground state.", "In its magnetic order, a distortion strains the crystal by up to 1.8% and shifts atoms by up to 0.05 Å, which is averaged out in the structure that is given."]}, "run_times": {"this_property": ["r²SCAN single point (12 atoms, 250 k-points, spin-polarised): 19 s on 8 vCPUs (Intel Xeon).", "NumPy and SciPy, dipolar sum over the spin density: 3 s on 8 vCPUs (Intel Xeon).", "r²SCAN single point with force-theorem magnetic anisotropy, continued from the converged state (12 atoms, 250 k-points, 2,000-point k-mesh for the non-self-consistent bands, spin-polarised): 4.1 min on 8 vCPUs (Intel Xeon).", "Together these used 36 vCPU-minutes."]}}